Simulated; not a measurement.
{"formula": "In2SnS", "space_group": "I-42d", "property": "Seebeck coefficient against doping and temperature", "of": {"carriers": "holes"}, "method": {"name": "Boltzmann equation at a constant relaxation time, on HSE06's bands with spin–orbit coupling, as our own script fitted them to its levels and r²SCAN's", "program": "The DFT code and BoltzTraP2 26.3.1", "known_error": "In our tests on five undoped semimetals at 300 K, it had the wrong sign in two, and missed the measured coefficients by 8 to 79 μV/K, while it gave another, Fe₂VAl, a false gap of about 1 eV. In later tests with the DFT code on ScAs and WSi₂, whose bands overlap by over 1 eV, it had the right signs, and missed their small coefficients by up to 7 μV/K. In our tests on 16 doped crystals with gaps under 1 eV in r²SCAN, it missed 66 measured coefficients by 20 μV/K in the median, and nine in ten by under 70."}, "notes": ["BoltzTraP2 interpolated the bands from 157 k-points that symmetry leaves distinct, and misses further points near the edges by about 9 meV.", "The undoped values hang on the gap, and the coefficient above all on the assumption that electrons and holes have the same relaxation time. At 300 K they hold only for a perfect crystal, since a real one's defects can outnumber so few carriers.", "Each mass is that of one parabolic band with as many holes and the same conductivity or Seebeck coefficient. Those are of the holes alone, and count the undoped crystal's own among them.", "The values without an axis are for grains of all orientations side by side.", "While one sign of carrier conducts, the coefficient depends on how the relaxation time changes with energy, and not on its length. The second set of values has scattering in proportion to the density of states, which in doped crystals missed measurements by more, nearly always falling short, and sometimes had the wrong sign.", "Doping only moves the Fermi level in the static crystal's bands, which is crude at 10²¹ per cm³. Phonon drag and polarons are left out, and whether the crystal can be so doped or so heated isn't calculated."], "caution": "Some of these results are doubtful; see the notes after them.", "structure": {"cell": {"a": 6.196, "c": 12.726}, "sites": [["In", "8d", 0.2672, 0.25, 0.125], ["Sn", "4a", 0, 0, 0], ["S", "4b", 0, 0, 0.5]], "relaxed_in": "r²SCAN+rVV10", "starting_structure": "a calculated one from the Alexandria database"}, "values": {"net_doping_per_cm3": [1e+18, 1e+19, 1e+20, 1e+21], "seebeck_coefficient_microvolt_per_K": {"300 K": [547, 373, 188, 73], "600 K": [-138, 307, 289, 131], "900 K": [-119, -34, 310, 170]}, "seebeck_coefficient_with_scattering_by_density_of_states_microvolt_per_K": {"300 K": [-445, 245, 125, 24], "600 K": [-162, -287, -128, 69], "900 K": [-88, -132, -257, 8]}, "seebeck_coefficient_by_axis_microvolt_per_K": {"a": {"300 K": [546, 368, 183, 74], "600 K": [-134, 317, 285, 129], "900 K": [-120, -30, 310, 169]}, "c": {"300 K": [549, 383, 198, 73], "600 K": [-145, 290, 295, 134], "900 K": [-118, -41, 310, 172]}}, "conductivity_over_relaxation_time_1e18_per_ohm_m_s": {"300 K": [0.029, 0.28, 2.7, 19], "600 K": [0.33, 0.28, 2.2, 18], "900 K": [1.4, 0.93, 2.0, 17]}, "conductivity_over_relaxation_time_by_axis_1e18_per_ohm_m_s": {"a": {"300 K": [0.029, 0.28, 2.7, 18], "600 K": [0.29, 0.27, 2.1, 17], "900 K": [1.3, 0.85, 1.9, 16]}, "c": {"300 K": [0.029, 0.28, 2.8, 21], "600 K": [0.41, 0.32, 2.4, 20], "900 K": [1.7, 1.1, 2.2, 19]}}, "undoped_seebeck_coefficient_microvolt_per_K": {"300 K": -328, "600 K": -162, "900 K": -123}, "undoped_seebeck_coefficient_with_scattering_by_density_of_states_microvolt_per_K": {"300 K": -321, "600 K": -131, "900 K": -82}, "undoped_seebeck_coefficient_by_axis_microvolt_per_K": {"a": {"300 K": -322, "600 K": -162, "900 K": -124}, "c": {"300 K": -337, "600 K": -162, "900 K": -121}}, "undoped_conductivity_over_relaxation_time_1e18_per_ohm_m_s": {"300 K": 0.019, "600 K": 0.46, "900 K": 1.5}, "undoped_conductivity_over_relaxation_time_by_axis_1e18_per_ohm_m_s": {"a": {"300 K": 0.016, "600 K": 0.41, "900 K": 1.4}, "c": {"300 K": 0.024, "600 K": 0.57, "900 K": 1.8}}, "undoped_carriers_of_each_sign_per_cm3": {"300 K": 2.8e+16, "600 K": 9.2e+17, "900 K": 4e+18}, "fermi_level_below_the_valence_band_top_eV": {"300 K": [-0.11, -0.05, 0.03, 0.15], "600 K": [-0.25, -0.16, -0.04, 0.13], "900 K": [-0.36, -0.29, -0.12, 0.1]}, "conductivity_mass_in_electron_masses": {"300 K": [0.99, 0.99, 1.0, 1.5], "600 K": [1.3, 1.3, 1.3, 1.6], "900 K": [1.5, 1.5, 1.5, 1.7]}, "seebeck_mass_in_electron_masses": {"300 K": [1.8, 1.8, 1.9, 2.5], "600 K": [2.2, 2.2, 2.2, 2.5], "900 K": [2.3, 2.3, 2.3, 2.5]}, "highest_power_factor_over_relaxation_time_1e10_W_per_m_K2_s": {"300 K": 10, "600 K": 30, "900 K": 48}, "doping_at_that_power_factor_per_cm3": {"300 K": 3e+20, "600 K": 1e+21, "900 K": 1e+21}, "seebeck_coefficient_at_that_power_factor_microvolt_per_K": {"300 K": 117, "600 K": 133, "900 K": 170}, "gap_of_these_bands_eV": 0.25}, "ground_state": {"method": "r²SCAN+rVV10", "program": "dft", "energy_above_hull_meV_per_atom": 80, "magnetic_order": "none"}, "notes_on_the_results": {"notes": ["The bands are r²SCAN's, corrected by a fit to HSE06's own levels at 66 k-points. Near the edges the fit misses a point that is left out of it by about 20 meV, on average.", "The bands have a gap of 0.25 eV, against next to no gap or overlap in r²SCAN with spin–orbit coupling. HSE06 was made self-consistent on a thin k-mesh, which can widen a narrow gap by about 0.05 eV.", "Within 0.3 eV of their top, the valence bands have maxima at a point near k = (0.14, 0, 0) (4 valleys, in one spin–orbit branch) and at Γ (one valley, 0.21 eV lower). Here k is in the reciprocal axes of the conventional cell. Valleys with a barrier of under 15 meV between them count as one. Where the coupling parts the spins, a valley that is named for a point may lie beside it.", "If the real crystal has a gap, even HSE06 may leave it too narrow or closed, since the structure was relaxed without one, which can move the bonds that set it.", "The undoped crystal's own electrons and holes change the coefficient by 10 μV/K or more up to 10¹⁸ per cm³ at 300 K, up to 10¹⁹ at 600 K and up to 10²⁰ at 900 K, and the second set's often at heavier doping and lower temperature too. Those values, of which some even have their sign reversed, hang on the gap, and on giving electrons and holes the same relaxation time.", "The highest power factor is sought among the dopings of 10¹⁷ to 10²¹ per cm³ that give the coefficient the carriers' own sign, and leave the Fermi level within 0.5 eV of the gap. At 900 K it is still rising at one of those limits.", "The remaining notes are on the crystal's structure and ground state.", "The ground state's bands, in r²SCAN+rVV10, touch or overlap only slightly, and that functional can close a real gap."]}, "run_times": {"this_property": ["r²SCAN single point, 2 runs (8 atoms): 3 s (36 k-points) and 13 s (392 k-points) on 4 vCPUs (AMD EPYC).", "r²SCAN single point with band energies, 2 runs (8 atoms, 200 k-points): 8 s (bands at 100 k-points) and 17 s (bands at 280 k-points) on 16 vCPUs (AMD EPYC).", "r²SCAN single point with band energies (8 atoms, 200 k-points, bands at 12 k-points): 19 s on 4 vCPUs (Intel Xeon Platinum 8488C).", "r²SCAN+SOC single point with band energies, 6 runs (8 atoms, 200 k-points): from 11 s (bands at 20 k-points) to 33 s (bands at 92 k-points) on 16 vCPUs (AMD EPYC), summing to 1.9 min.", "Gaussian-process model of a hybrid's correction to the bands, 4 runs: 1 to 2 s each on 4 vCPUs (AMD EPYC), summing to 7 s.", "HSE06+SOC single point with band energies, 3 runs (8 atoms, 16 k-points, light settings): from 1.9 min (bands at 19 k-points) to 2.5 min (bands at 23 k-points) on 16 vCPUs (AMD EPYC), summing to 6.4 min.", "BoltzTraP2, band interpolation and Boltzmann transport (8 atoms, 10 bands, 157 irreducible k-points): 8 s on 4 vCPUs (AMD EPYC).", "BoltzTraP2, band interpolation and search for valleys (8 atoms, 10 bands, 157 irreducible k-points): 6 s on 4 vCPUs (AMD EPYC).", "Together these used 2.4 vCPU-hours."]}}